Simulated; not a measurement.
{"material": "Ge/Zn₀.₆₈₇₅Cd₀.₃₁₂₅S₀.₈₇₅Te₀.₁₂₅ on Ge(110)", "family": "junctions between semiconductors of different families", "design": {"substrate": "Ge", "face": "110", "first": "Ge", "second": "Zn0.6875Cd0.3125S0.875Te0.125"}, "junction": "Ge/Zn₀.₆₈₇₅Cd₀.₃₁₂₅S₀.₈₇₅Te₀.₁₂₅ on Ge(110)", "substrate": "Ge", "face": "110", "method": "VASP. Each layer is strained to the substrate's lattice and relaxed in r²SCAN+rVV10. Its band edges are HSE06's, plus the shift that spin–orbit coupling gives the valence edge in r²SCAN. A superlattice of the two, relaxed in r²SCAN, lines them up. An alloy's conduction edge is the centre of its lowest unfolded valley. Its valence edge comes from the centre of its cell's three top levels, split again by the standard three-band formula, with its parents' calculated splitting under this strain and the cell's own strength of spin–orbit coupling.", "check_against_measurements": {"summary": "Against 14 measured junctions between families, the barrier for holes missed by 0.38 eV on average and by up to 0.75. Ten have germanium or its tin alloy as one side, six of them from one laboratory, and all ten steps came out too large in size. Only two join a III–V to a II–VI, and both came out about 0.2 eV too small. The other two, with silicon and copper chloride, came out 0.6 eV too small, and silicon-rich layers were left out of these rules after that was seen. Ten were measured on (001), where the offset depends on the interface's make-up, and all were calculated on (110). Barriers for electrons missed by 0.34 on average, their changes were no better than predicting none, and the gaps weren't scored.", "properties": {"barrier for holes": {"bar": "missed, with values 0.38 eV off on average against a bar of 0.34, though its error in a change is 0.17 where predicting no change has 0.49", "least_change_taken_as_resolved": "0.65 eV"}}, "failed": {"barrier for electrons": "an error in a change of 0.34 eV, against a bar of 0.17 and 0.33 for predicting no change"}}, "limits": "The atoms are at rest and the interfaces abrupt. Each layer is taken as coherent and uniform, whether or not it could be grown so. This method's gaps are mostly too small, by up to about 0.3 eV in cubic III–V compounds, 0.5 in cubic II–VI ones and 0.9 in ZnO, so it can close a narrow gap that is really open. Real interfaces between families mix and dope each other, which is left out. Against the centre of the top levels in cells of 256 atoms, in r²SCAN without spin–orbit coupling, an alloy's valence edge was mostly within 0.04 eV, but up to 0.12 too low in alloys of very unlike anions, whose highest, partly localised level lay up to 0.18 above it. The small cell also mixes the valleys, so the conduction edge can lie 0.3 eV above the cell's lowest level, and is then uncertain by about 0.1.", "definition": "A barrier is the step in energy that a carrier meets in passing from the first layer into the second, as the mean of the superlattice's two interfaces. For electrons it is the second layer's conduction edge less the first's, and for holes the first layer's valence edge less the second's.", "barriers_eV": {"HSE06": {"electrons": -0.122, "holes": 1.56}, "HSE06 with spin–orbit coupling": {"electrons": -0.122, "holes": 1.555}}, "alignment_as_calculated": "of type II, with electrons in the second layer and holes in the first, whose edges lie 0.59 eV apart (within the method's error of touching), though its smaller barrier is near enough to zero for the method's error to change the type", "first_layer": {"material": "Ge", "cell": "four atoms", "unstrained_a_by_Vegards_law_A": 5.65, "mean_strain_in_plane_percent": 0.0, "strain_along_growth_axis_percent": -0.0, "mean_tensile_stress_in_plane_GPa": -0.1, "mean_bond_lengths_A": {"Ge–Ge": 2.447}, "band_gap_eV": {"HSE06": 0.812, "HSE06 with spin–orbit coupling": 0.716}, "HSE06_valleys_above_conduction_edge_eV": {"L": [-0.0, -0.0, 0.0, 0.0], "Γ": [0.09], "Δ": [0.24, 0.24, 0.24], "X": [0.44, 0.44, 0.44]}, "r2SCAN_splitting_of_top_two_valence_bands_eV": 0.0, "structure_before_relaxing": {"cell_A": [[3.995, 0.0, 0.0], [0.0, 5.65, 0.0], [0.0, 0.0, 3.995]], "symbols": ["Ge", "Ge", "Ge", "Ge"], "positions_A": [[0.0, 0.0, 0.999], [0.0, 1.412, 2.996], [1.998, 2.825, 2.996], [1.998, 4.238, 0.999]]}, "structure_after_relaxing": {"cell_A": [[3.995, 0.0, 0.0], [0.0, 5.65, 0.0], [0.0, 0.0, 3.995]], "symbols": ["Ge", "Ge", "Ge", "Ge"], "positions_A": [[0.0, 0.0, 0.999], [0.0, 1.412, 2.996], [1.998, 2.825, 2.996], [1.998, 4.238, 0.999]]}}, "second_layer": {"material": "Zn0.6875Cd0.3125S0.875Te0.125", "cell": "one special quasirandom structure of 32 atoms", "unstrained_a_by_Vegards_law_A": 5.612, "mean_strain_in_plane_percent": 0.68, "strain_along_growth_axis_percent": -0.95, "mean_tensile_stress_in_plane_GPa": 0.6, "mean_bond_lengths_A": {"Cd–S": 2.528, "Cd–Te": 2.734, "Zn–S": 2.361, "Zn–Te": 2.578}, "band_gap_eV": {"HSE06": 2.25, "HSE06 with spin–orbit coupling": 2.149}, "HSE06_valleys_above_conduction_edge_eV": {"Γ": [0.0], "L": [1.37, 1.4, 1.52, 1.52], "X": [1.58, 1.58, 1.51], "Δ": [1.71, 1.71, 1.65]}, "splitting_of_top_two_valence_bands_from_its_parents_under_this_strain_eV": 0.044, "small_cells_own_highest_level_above_the_valence_edge_eV": 0.163, "structure_before_relaxing": {"cell_A": [[7.99, 0.0, 0.0], [0.0, 11.3, 0.0], [0.0, 0.0, 7.904]], "symbols": ["Zn", "S", "Zn", "S", "Zn", "S", "Zn", "S", "Zn", "S", "Cd", "Te", "Zn", "S", "Cd", "S", "Zn", "S", "Zn", "S", "Cd", "Te", "Zn", "S", "Cd", "S", "Cd", "S", "Zn", "S", "Zn", "S"], "positions_A": [[0.0, 0.0, 0.988], [0.0, 1.412, 2.964], [1.998, 2.825, 2.964], [1.998, 4.238, 0.988], [0.0, 0.0, 4.94], [0.0, 1.412, 6.916], [1.998, 2.825, 6.916], [1.998, 4.238, 4.94], [0.0, 5.65, 0.988], [0.0, 7.062, 2.964], [1.998, 8.475, 2.964], [1.998, 9.888, 0.988], [0.0, 5.65, 4.94], [0.0, 7.062, 6.916], [1.998, 8.475, 6.916], [1.998, 9.888, 4.94], [3.995, 0.0, 0.988], [3.995, 1.412, 2.964], [5.993, 2.825, 2.964], [5.993, 4.238, 0.988], [3.995, 0.0, 4.94], [3.995, 1.412, 6.916], [5.993, 2.825, 6.916], [5.993, 4.238, 4.94], [3.995, 5.65, 0.988], [3.995, 7.062, 2.964], [5.993, 8.475, 2.964], [5.993, 9.888, 0.988], [3.995, 5.65, 4.94], [3.995, 7.062, 6.916], [5.993, 8.475, 6.916], [5.993, 9.888, 4.94]]}, "structure_after_relaxing": {"cell_A": [[7.99, 0.0, 0.0], [0.0, 11.3, 0.0], [0.0, 0.0, 7.861]], "symbols": ["Zn", "S", "Zn", "S", "Zn", "S", "Zn", "S", "Zn", "S", "Cd", "Te", "Zn", "S", "Cd", "S", "Zn", "S", "Zn", "S", "Cd", "Te", "Zn", "S", "Cd", "S", "Cd", "S", "Zn", "S", "Zn", "S"], "positions_A": [[-0.142, 0.224, 0.979], [-0.039, 1.486, 2.992], [1.947, 2.845, 2.962], [1.841, 4.183, 0.997], [-0.032, 0.097, 4.923], [-0.028, 1.493, 6.842], [1.8, 2.951, 6.864], [1.972, 4.267, 4.907], [-0.03, 5.577, 0.978], [-0.06, 6.784, 2.959], [1.938, 8.261, 3.078], [2.003, 10.056, 1.024], [-0.033, 5.55, 4.929], [-0.145, 6.901, 6.882], [1.968, 8.299, 6.782], [1.82, 9.983, 4.906], [4.202, 0.117, 1.115], [4.025, 1.627, 2.888], [6.031, 2.865, 2.976], [6.135, 4.15, 1.003], [4.001, -0.086, 4.772], [4.006, 1.614, 6.911], [6.175, 2.977, 6.846], [6.024, 4.235, 4.891], [4.003, 5.517, 0.94], [4.038, 6.894, 3.066], [6.042, 8.452, 2.923], [6.043, 9.981, 0.891], [4.041, 5.521, 4.94], [4.152, 7.021, 6.754], [6.039, 8.47, 6.865], [6.148, 9.889, 4.999]]}}, "superlattice_before_relaxing": {"cell_A": [[7.99, 0.0, 0.0], [0.0, 11.3, 0.0], [0.0, 0.0, 31.703]], "symbols": ["Ge", "Ge", "Ge", "Ge", "Ge", "Ge", "Ge", "Ge", "Ge", "Ge", "Ge", "Ge", "Ge", "Ge", "Ge", "Ge", "Ge", "Ge", "Ge", "Ge", "Ge", "Ge", "Ge", "Ge", "Ge", "Ge", "Ge", "Ge", "Ge", "Ge", "Ge", "Ge", "Ge", "Ge", "Ge", "Ge", "Ge", "Ge", "Ge", "Ge", "Ge", "Ge", "Ge", "Ge", "Ge", "Ge", "Ge", "Ge", "Ge", "Ge", "Ge", "Ge", "Ge", "Ge", "Ge", "Ge", "Ge", "Ge", "Ge", "Ge", "Ge", "Ge", "Ge", "Ge", "Zn", "S", "Zn", "S", "Zn", "S", "Zn", "S", "Zn", "S", "Cd", "Te", "Zn", "S", "Cd", "S", "Zn", "S", "Zn", "S", "Cd", "Te", "Zn", "S", "Cd", "S", "Cd", "S", "Zn", "S", "Zn", "S", "Zn", "S", "Zn", "S", "Zn", "S", "Zn", "S", "Zn", "S", "Cd", "Te", "Zn", "S", "Cd", "S", "Zn", "S", "Zn", "S", "Cd", "Te", "Zn", "S", "Cd", "S", "Cd", "S", "Zn", "S", "Zn", "S"], "positions_A": [[7.99, 0.0, 0.999], [7.99, 1.412, 2.996], [1.998, 2.825, 2.996], [1.998, 4.238, 0.999], [7.99, 0.0, 4.994], [7.99, 1.412, 6.992], [1.998, 2.825, 6.992], [1.998, 4.238, 4.994], [7.99, 0.0, 8.989], [7.99, 1.412, 10.987], [1.998, 2.825, 10.987], [1.998, 4.238, 8.989], [7.99, 0.0, 12.984], [7.99, 1.412, 14.982], [1.998, 2.825, 14.982], [1.998, 4.238, 12.984], [7.99, 5.65, 0.999], [7.99, 7.062, 2.996], [1.998, 8.475, 2.996], [1.998, 9.888, 0.999], [7.99, 5.65, 4.994], [7.99, 7.062, 6.992], [1.998, 8.475, 6.992], [1.998, 9.888, 4.994], [7.99, 5.65, 8.989], [7.99, 7.062, 10.987], [1.998, 8.475, 10.987], [1.998, 9.888, 8.989], [7.99, 5.65, 12.984], [7.99, 7.062, 14.982], [1.998, 8.475, 14.982], [1.998, 9.888, 12.984], [3.995, 0.0, 0.999], [3.995, 1.412, 2.996], [5.993, 2.825, 2.996], [5.993, 4.238, 0.999], [3.995, 0.0, 4.994], [3.995, 1.412, 6.992], [5.993, 2.825, 6.992], [5.993, 4.238, 4.994], [3.995, 0.0, 8.989], [3.995, 1.412, 10.987], [5.993, 2.825, 10.987], [5.993, 4.238, 8.989], [3.995, 0.0, 12.984], [3.995, 1.412, 14.982], [5.993, 2.825, 14.982], [5.993, 4.238, 12.984], [3.995, 5.65, 0.999], [3.995, 7.062, 2.996], [5.993, 8.475, 2.996], [5.993, 9.888, 0.999], [3.995, 5.65, 4.994], [3.995, 7.062, 6.992], [5.993, 8.475, 6.992], [5.993, 9.888, 4.994], [3.995, 5.65, 8.989], [3.995, 7.062, 10.987], [5.993, 8.475, 10.987], [5.993, 9.888, 8.989], [3.995, 5.65, 12.984], [3.995, 7.062, 14.982], [5.993, 8.475, 14.982], [5.993, 9.888, 12.984], [7.848, 0.224, 16.959], [7.951, 1.486, 18.972], [1.947, 2.845, 18.943], [1.841, 4.183, 16.978], [7.958, 0.097, 20.904], [7.962, 1.493, 22.822], [1.8, 2.951, 22.844], [1.972, 4.267, 20.888], [7.961, 5.577, 16.958], [7.931, 6.784, 18.939], [1.938, 8.261, 19.058], [2.003, 10.056, 17.004], [7.957, 5.55, 20.91], [7.845, 6.901, 22.863], [1.968, 8.299, 22.762], [1.82, 9.983, 20.887], [4.202, 0.117, 17.096], [4.025, 1.627, 18.869], [6.031, 2.865, 18.957], [6.135, 4.15, 16.983], [4.001, 11.214, 20.752], [4.006, 1.614, 22.892], [6.175, 2.977, 22.827], [6.024, 4.235, 20.872], [4.003, 5.517, 16.921], [4.038, 6.894, 19.047], [6.042, 8.452, 18.904], [6.043, 9.981, 16.871], [4.041, 5.521, 20.92], [4.152, 7.021, 22.734], [6.039, 8.47, 22.845], [6.148, 9.889, 20.98], [7.848, 0.224, 24.821], [7.951, 1.486, 26.834], [1.947, 2.845, 26.804], [1.841, 4.183, 24.839], [7.958, 0.097, 28.765], [7.962, 1.493, 30.684], [1.8, 2.951, 30.706], [1.972, 4.267, 28.749], [7.961, 5.577, 24.82], [7.931, 6.784, 26.801], [1.938, 8.261, 26.92], [2.003, 10.056, 24.866], [7.957, 5.55, 28.771], [7.845, 6.901, 30.724], [1.968, 8.299, 30.624], [1.82, 9.983, 28.748], [4.202, 0.117, 24.957], [4.025, 1.627, 26.73], [6.031, 2.865, 26.818], [6.135, 4.15, 24.845], [4.001, 11.214, 28.614], [4.006, 1.614, 30.753], [6.175, 2.977, 30.688], [6.024, 4.235, 28.733], [4.003, 5.517, 24.782], [4.038, 6.894, 26.908], [6.042, 8.452, 26.765], [6.043, 9.981, 24.733], [4.041, 5.521, 28.782], [4.152, 7.021, 30.596], [6.039, 8.47, 30.707], [6.148, 9.889, 28.841]]}, "superlattice_after_relaxing": {"cell_A": [[7.99, 0.0, 0.0], [0.0, 11.3, 0.0], [0.0, 0.0, 31.703]], "symbols": ["Ge", "Ge", "Ge", "Ge", "Ge", "Ge", "Ge", "Ge", "Ge", "Ge", "Ge", "Ge", "Ge", "Ge", "Ge", "Ge", "Ge", "Ge", "Ge", "Ge", "Ge", "Ge", "Ge", "Ge", "Ge", "Ge", "Ge", "Ge", "Ge", "Ge", "Ge", "Ge", "Ge", "Ge", "Ge", "Ge", "Ge", "Ge", "Ge", "Ge", "Ge", "Ge", "Ge", "Ge", "Ge", "Ge", "Ge", "Ge", "Ge", "Ge", "Ge", "Ge", "Ge", "Ge", "Ge", "Ge", "Ge", "Ge", "Ge", "Ge", "Ge", "Ge", "Ge", "Ge", "Zn", "S", "Zn", "S", "Zn", "S", "Zn", "S", "Zn", "S", "Cd", "Te", "Zn", "S", "Cd", "S", "Zn", "S", "Zn", "S", "Cd", "Te", "Zn", "S", "Cd", "S", "Cd", "S", "Zn", "S", "Zn", "S", "Zn", "S", "Zn", "S", "Zn", "S", "Zn", "S", "Zn", "S", "Cd", "Te", "Zn", "S", "Cd", "S", "Zn", "S", "Zn", "S", "Cd", "Te", "Zn", "S", "Cd", "S", "Cd", "S", "Zn", "S", "Zn", "S"], "positions_A": [[7.965, 0.086, 1.029], [7.985, 1.621, 2.957], [2.003, 3.027, 2.961], [1.957, 4.352, 0.895], [7.995, 0.189, 4.96], [7.99, 1.615, 6.959], [1.999, 3.027, 7.003], [2.006, 4.415, 4.984], [7.992, 0.209, 8.964], [7.997, 1.621, 10.966], [2.003, 3.038, 11.022], [1.999, 4.442, 9.005], [7.994, 0.217, 12.962], [7.96, 1.498, 15.036], [1.978, 2.885, 14.939], [1.997, 4.47, 13.037], [7.975, 5.763, 1.091], [7.99, 7.291, 3.007], [1.994, 8.683, 3.058], [1.987, 9.998, 1.032], [7.996, 5.825, 4.971], [7.992, 7.252, 6.971], [1.997, 8.667, 7.008], [2.006, 10.084, 5.038], [7.99, 5.851, 8.978], [7.998, 7.272, 10.965], [2.002, 8.683, 10.955], [1.998, 10.097, 8.978], [7.985, 5.888, 12.974], [7.979, 7.113, 15.089], [1.972, 8.512, 14.78], [1.991, 10.099, 12.936], [4.027, -0.006, 1.21], [4.007, 1.609, 3.036], [5.994, 3.03, 3.012], [6.037, 4.313, 0.944], [3.993, 0.206, 5.03], [3.999, 1.623, 7.009], [5.996, 3.03, 7.004], [5.989, 4.433, 5.005], [3.997, 0.203, 8.986], [3.991, 1.609, 10.98], [5.991, 3.019, 11.003], [5.996, 4.437, 9.003], [3.992, 0.214, 12.978], [4.027, 1.548, 15.014], [6.014, 2.939, 14.87], [6.001, 4.482, 12.973], [4.016, 5.692, 1.015], [3.997, 7.265, 2.932], [5.999, 8.685, 3.015], [6.008, 9.891, 0.899], [3.994, 5.845, 4.942], [3.997, 7.26, 6.949], [5.997, 8.672, 6.999], [5.987, 10.09, 5.01], [3.999, 5.849, 8.949], [3.992, 7.264, 10.938], [5.993, 8.671, 10.998], [5.996, 10.09, 9.0], [4.008, 5.882, 12.946], [4.012, 7.209, 14.986], [6.022, 8.607, 14.927], [6.001, 10.112, 12.988], [7.84, 0.132, 17.003], [7.957, 1.315, 19.05], [1.959, 2.647, 18.974], [1.882, 4.015, 17.013], [7.96, -0.098, 20.941], [7.964, 1.293, 22.85], [1.801, 2.755, 22.843], [1.968, 4.077, 20.903], [7.983, 5.48, 16.896], [7.929, 6.573, 18.968], [1.938, 8.05, 18.993], [2.017, 9.932, 16.973], [7.954, 5.363, 20.938], [7.85, 6.717, 22.877], [1.97, 8.126, 22.724], [1.823, 9.788, 20.82], [4.183, 0.138, 16.91], [4.02, 1.443, 18.852], [6.024, 2.676, 18.954], [6.097, 4.024, 16.97], [4.01, 11.024, 20.732], [4.001, 1.407, 22.887], [6.172, 2.771, 22.826], [6.021, 4.04, 20.876], [3.986, 5.521, 16.902], [4.033, 6.706, 19.148], [6.034, 8.235, 18.916], [6.002, 9.894, 16.946], [4.036, 5.321, 20.989], [4.149, 6.83, 22.789], [6.037, 8.275, 22.847], [6.153, 9.692, 20.98], [7.849, 0.013, 24.833], [7.947, 1.284, 26.831], [1.942, 2.636, 26.757], [1.842, 3.993, 24.822], [7.957, -0.12, 28.748], [7.988, 1.316, 30.671], [1.789, 2.887, 30.709], [1.972, 4.048, 28.668], [7.959, 5.379, 24.826], [7.925, 6.582, 26.808], [1.931, 8.06, 26.946], [1.998, 9.839, 24.867], [7.959, 5.32, 28.763], [7.887, 6.805, 30.653], [1.993, 8.32, 30.833], [1.824, 9.79, 28.762], [4.19, -0.089, 24.953], [4.02, 1.421, 26.73], [6.027, 2.662, 26.795], [6.129, 3.957, 24.834], [3.998, 11.016, 28.614], [3.988, 1.456, 30.762], [6.194, 2.868, 30.745], [6.014, 4.012, 28.708], [4.001, 5.338, 24.842], [4.037, 6.705, 26.976], [6.04, 8.252, 26.737], [6.037, 9.786, 24.72], [4.024, 5.292, 28.822], [4.11, 6.823, 30.645], [6.018, 8.329, 30.736], [6.136, 9.694, 28.797]]}, "run_times": ["r²SCAN+rVV10 relaxation of a strained layer in VASP, 2 runs (4 to 32 atoms): 65 to 1,910 s each on 16 vCPUs (AMD EPYC, Intel Xeon).", "r²SCAN and HSE06 levels of a strained layer in VASP, 2 runs (4 to 32 atoms): 246 to 1,336 s each on 16 vCPUs (AMD EPYC, Intel Xeon).", "r²SCAN levels of a strained layer, without and with spin–orbit coupling, in VASP, 2 runs (4 to 32 atoms): 62 to 771 s each on 16 vCPUs (AMD EPYC, Intel Xeon).", "r²SCAN relaxation of the superlattice in VASP (128 atoms): 5,806 s on 60 vCPUs (AMD EPYC)."]}